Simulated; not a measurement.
{"formula": "Sr4Zr3TiO12", "space_group": "P-1", "property": "point defect", "of": {"defect": "La on Sr's site", "site": ["Sr", "2i", 0.4975, 0.9778, 0.7421]}, "method": {"name": "HSE06 supercell at one k-point, with the atoms held where r²SCAN left them after a search in PBEsol, and corrected for its size", "program": "VASP 6.6.1, with our DFT code for the band gap and the permittivities, and pydefect 0.10.1 for the correction", "known_error": "Twenty donors' levels were 0.13 eV from measured ones on average, but the eight deeper than 0.1 eV were 0.3 off and the worst 1.2."}, "notes": ["Only the nearest neighbours are listed, so longer bonds may be left out.", "In such a compound of Ti, HSE06's gap may be too wide as well as too narrow, and the levels' depths err with it.", "The remaining notes are on the crystal's structure and ground state.", "In a wide-gap oxide of Ti, V, Nb, Ta, Mo or W, the gap in r²SCAN is typically 0 to 15% below the measured edge of absorption, by our tests."], "caution": "Some of these results are doubtful; see the notes after them.", "values": {"host_band_gap_eV": 4.24, "stable_charges": null, "transition_levels": [{"charges": "+1/0", "above_valence_band_eV": null, "below_conduction_band_eV": null}]}, "structure": {"cell": {"a": 5.736, "b": 5.742, "c": 8.138, "alpha": 89.94, "beta": 89.97, "gamma": 89.94}, "sites": [["Sr", "2i", 0.0022, 0.4805, 0.7416], ["Sr", "2i", 0.4975, 0.9778, 0.7421], ["Zr", "1a", 0, 0, 0], ["Zr", "1b", 0, 0, 0.5], ["Zr", "1e", 0.5, 0.5, 0], ["Ti", "1h", 0.5, 0.5, 0.5], ["O", "2i", 0.0636, 0.9849, 0.2511], ["O", "2i", 0.2023, 0.7017, 0.9663], ["O", "2i", 0.2417, 0.7264, 0.5309], ["O", "2i", 0.2735, 0.241, 0.5287], ["O", "2i", 0.2985, 0.2022, 0.9694], ["O", "2i", 0.4424, 0.4916, 0.2592]], "relaxed_in": "r²SCAN", "starting_structure": "a calculated one from the Materials Project"}, "ground_state": {"method": "r²SCAN", "program": "our DFT code", "energy_above_hull_meV_per_atom": 14, "magnetic_order": "none"}, "notes_on_the_results": {"notes": ["Charges from +1 to −1 were calculated, in a supercell of 80 atoms whose images lie 11.5 Å apart. There, at one mean-value k-point, away from Γ, VASP relaxed eleven defect structures with PBEsol, and then, with r²SCAN, the best at each charge that the defect held. A relaxation stops, often at its first step in the second functional, once it is predicted to gain under 4 meV more in the first or 8 meV in the second, and that gain is counted. One that runs out of steps may have up to 50 meV left. The size correction (after Kumagai and Oba) uses a static permittivity of 65 to over 200 by axis. Of two sites it is on the one that is lowest at a charge of +1, by 0.01 eV in PBEsol. Its other charges were started only there, and on another site its levels may differ.", "VASP then ran HSE06 on two of the defect's structures and on the perfect cell, with the atoms held. Those are the states that were stable in r²SCAN or might become so, with any other spin that lay lowest in PBEsol but that neither of the two could hold, and the hybrid hasn't tested any other charge. The valence-band top is the perfect cell's highest level, moved by r²SCAN's step from its k-point to the true top, and the gap of 4.2 eV is HSE06's by our DFT code.", "The study in r²SCAN has these doubts. An electron traps itself beside it by 0.34 eV, and in the perfect crystal by 0.28 eV, so the defect hardly binds it, and the energy and levels at a charge of 0 aren't counted. The hybrid ran only on its structures, so a level beside a charge of 0 isn't settled here either.", "As the Fermi level rises through the gap, the defect's charge seems to go from +1 to 0. (+1/0) isn't settled: at a charge of 0, the study in r²SCAN, with self-interaction taken out, traps its electron, and the hybrid binds it less than that study does, and by under 0.6 eV if at all, on a structure from that study. It isn't known whether the defect can turn negative.", "Counting from the valence-band top, the study from r²SCAN's energies, in the same gap, has (+1/0) at 3.90 eV. That study's energy at a charge of 0 isn't plain r²SCAN's, whose self-interaction tends to spread a carrier. The trapped electron's energy is taken from its orbital, as calculated in the same structure without that carrier. Not all of that study's levels are settled.", "At a charge of +1, it has 9 O at 2.45 to 3.13 Å, where Sr had 9 O at 2.53 to 3.07 Å.", "With self-interaction taken out, the study in r²SCAN traps an electron 0.34 eV from the conduction-band bottom, at a charge of 0. Methods can differ by half an eV or more on such a carrier, even on one structure.", "Where La has a partly filled d or f shell, its levels are less sure, since its structures and spins come from semilocal functionals, and a hybrid too can misplace such a shell. At a charge of −1 the extra electrons spread widely from each of the search's usual starting structures that settled in PBEsol, whose conduction band lies too low. So four distorted starting structures were relaxed again at a k-point where that band lies 0.17 eV higher. None gave a settled structure with those electrons localised in the gap. A DX centre isn't ruled out.", "These further numbers aren't settled. A state at a charge of 0 isn't counted, since a carrier is bound less than in r²SCAN with its self-interaction taken out. If it is counted, then by HSE06's own states, at +1 and 0, (+1/0) lies 0.26 eV below the conduction-band bottom.", "No starting structure put a second electron into the first one's distortion, so a state with two may lie lower than any here, which would deepen its level or add one."]}, "run_times": {"this_property": ["Our DFT code, r²SCAN single point (20 atoms, 36 k-points): 22 s on 4 vCPUs (Intel Xeon Platinum 8488C).", "Our DFT code, HSE06 single point (20 atoms, 24 k-points): 62 s on 16 vCPUs (AMD EPYC).", "Our DFT code, r²SCAN single point with band energies (20 atoms, 64 k-points, bands at 4 k-points): 23 s on 4 vCPUs (Intel Xeon Platinum 8488C).", "Our DFT code, r²SCAN DFPT Γ-point phonons, permittivity and Born charges with their ground state (20 atoms, 36 k-points, further k-points of its own for the field's response): 3.0 min on 4 vCPUs (Intel Xeon 6975P-C).", "Our DFT code, r²SCAN DFPT Γ-point phonons with their ground state (20 atoms, 150 k-points): 2.1 min on 16 vCPUs (AMD EPYC).", "pydefect, finite-size charge corrections, 15 runs: 2 to 3 s each on 4 vCPUs (AMD EPYC), summing to 37 s.", "Its runs, timed or not, include those on the perfect crystal, and the semilocal search for the defect's structures."]}}